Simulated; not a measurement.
{"formula": "LiAgGeO3", "space_group": "Pnma", "property": "effective masses", "method": {"name": "r²SCAN without spin–orbit coupling or phonons, as the bare bands' conductivity masses, averaged over each edge's carriers at 300 K", "program": "The DFT code and BoltzTraP2 26.3.1", "known_error": "In our tests against HSE06 with spin–orbit coupling, r²SCAN's mean masses were 8% off for the electrons of 12 semiconductors and 13% off for the holes of nine, which were mostly too light."}, "notes": ["A carrier's mass is the harmonic mean over directions.", "The distance to the next band is the least at one k-point, among the states within 0.1 eV of the edge.", "Coordinates of k are in the reciprocal axes of the conventional cell.", "The remaining notes are on the crystal's structure and ground state.", "r²SCAN puts Cu's and Ag's filled d levels too high, so such a compound's gap is typically 0.8 to 1.5 eV too narrow, and can close."], "caution": "Some of these results are doubtful; see the notes after them.", "structure": {"cell": {"a": 10.582, "b": 2.892, "c": 8.5}, "sites": [["Li", "4c", 0.2194, 0.25, 0.1758], ["Ag", "4c", 0.1155, 0.25, 0.4818], ["Ge", "4c", 0.0413, 0.25, 0.8505], ["O", "4c", 0.0484, 0.25, 0.2457], ["O", "4c", 0.1748, 0.25, 0.7201], ["O", "4c", 0.4007, 0.25, 0.4858]], "relaxed_in": "r²SCAN", "starting_structure": "a calculated one from the Open Quantum Materials Database"}, "values": {"electron_mass_mₑ": 0.41, "electron_masses_by_direction_mₑ": {"along c": 0.27, "along b": 0.51, "along a": 0.61}, "electron_density_of_states_mass_mₑ": 0.43, "effective_density_of_conduction_states_at_300_K_per_cm3": 7e+18, "conduction_bottom_at": "Γ", "distance_to_the_next_conduction_band_eV": 0.77, "hole_mass_mₑ": 1.7, "hole_masses_by_direction_mₑ": {"along b": 0.7, "along c": 3.0, "along a": 20}, "hole_density_of_states_mass_mₑ": 5.9, "effective_density_of_valence_states_at_300_K_per_cm3": 3.6e+20, "valence_top_at": "near k = (0.16, 0.47, 0)", "distance_to_the_next_valence_band_eV": 0.0}, "ground_state": {"method": "r²SCAN", "program": "dft", "energy_above_hull_meV_per_atom": 61, "magnetic_order": "none"}, "notes_on_the_results": {"notes": ["A check of the slopes at some points suggests that the interpolation makes the holes about 8% too heavy."]}, "run_times": {"this_property": ["r²SCAN single point with band energies, 6 runs (24 atoms, 40 k-points): from 12 s (bands at 165 k-points) to 71 s (bands at 320 k-points) on 16 vCPUs, summing to 3.1 min.", "r²SCAN single point with band energies (24 atoms, 40 k-points, bands at 1 k-point): 6 s on 4 vCPUs (AMD EPYC).", "BoltzTraP2, band interpolation and Boltzmann transport (24 atoms, 6 bands, 675 irreducible k-points): 15 s on 4 vCPUs (AMD EPYC).", "Together these used 51 vCPU-minutes."]}}